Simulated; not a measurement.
{"formula": "MgHg2CdTe4", "space_group": "I-42m", "property": "point defect", "of": {"defect": "N on Te's site"}, "method": {"name": "r²SCAN+rVV10 supercell at one k-point, searched from several starting structures in PBEsol, corrected for its size, and set against HSE06's band edges", "program": "VASP 6.6.1, with our DFT code for the band edges and the permittivity, and pydefect 0.10.1 for the correction", "known_error": "Twenty-four acceptors' levels were 0.26 eV from measured ones on average, and mostly too deep; formation energies were 0.5 eV off for Schottky and Frenkel pairs, nearly all in halides, and a like calculation of neutral oxygen vacancies was 0.8 eV off."}, "notes": ["Charges from +1 to −1 were calculated, in a supercell of 48 atoms whose images lie 12.2 Å apart. There, at one mean-value k-point, away from Γ, VASP relaxed ten defect structures with PBEsol, and then, with r²SCAN+rVV10, the best at each charge that the defect held. A relaxation stops, often at its first step in the second functional, once it is predicted to gain under 4 meV more in the first or 8 meV in the second, and that gain is counted. One that runs out of steps may have up to 50 meV left. The size correction (after Kumagai and Oba) uses a static permittivity of 13.0 to 15.5 by axis.", "N₂ is taken as no richer than at 1000 K and 1 bar, and all else is at 0 K.", "The remaining notes are on the crystal's structure and ground state.", "The ground state's two gaps alone don't show whether spin–orbit coupling has inverted the bands.", "Without spin–orbit coupling, a narrow gap in r²SCAN+rVV10 of a compound of Sb, Te, Hg or Tl can be too wide as well as too narrow.", "With spin–orbit coupling a gap in r²SCAN+rVV10 is usually too narrow, unless the bands are inverted, so it needn't be nearer the real one than the gap without."], "caution": "Some of these results are doubtful; see the notes after them.", "structure": {"cell": {"a": 6.513, "c": 12.954}, "sites": [["Mg", "2a", 0, 0, 0], ["Hg", "4d", 0, 0.5, 0.25], ["Cd", "2b", 0, 0, 0.5], ["Te", "8i", 0.2475, 0.2475, 0.1231]], "relaxed_in": "r²SCAN+rVV10", "starting_structure": "a calculated one from the Alexandria database"}, "values": {"host_band_gap_eV": 1.11, "stable_charges": [1, -1], "further_charges_may_be_stable": true, "transition_levels": [{"charges": "+1/-1", "above_valence_band_eV": 0.03, "below_conduction_band_eV": 1.08}], "formation_energy_with_fermi_level_at_valence_band_top_eV": {"+1": 3.93, "-1": 4.0}, "formation_energy_with_fermi_level_in_mid_gap_eV": 3.44, "growth_for_these_energies": {"favours_the_defect": "most", "chemical_potentials_from_elements_at_0_K_eV": {"N": -1.03, "Te": -0.32}, "in_equilibrium_with": ["the phases into which the crystal would decompose, in its place", "elemental Hg", "N₂ gas at 1000 K and 1 bar", "solid HgTe from the Materials Project"]}}, "ground_state": {"method": "r²SCAN+rVV10", "program": "our DFT code", "energy_above_hull_meV_per_atom": 11, "magnetic_order": "none"}, "notes_on_the_results": {"notes": ["Aligned by the mean electrostatic potential, HSE06's valence-band top lies 0.22 eV below r²SCAN+rVV10's, and its conduction-band bottom 0.18 eV above r²SCAN+rVV10's, whose gap is 0.71 eV with the supercell's settings. These values leave out spin–orbit coupling, which narrows the ground state's gap by 0.24 eV. Unless it is said below, a deep level stays put while those edges move, so its depth changes by that edge's shift.", "The level (+1/−1) takes more than one electron at once, but there the charge 0 lies 0.01 eV higher by a hydrogen-like estimate, so near that a negative U isn't shown.", "At a charge of −1, it has 1 Mg at 2.02 Å, 1 Cd at 2.21 Å and 2 Hg at 2.22 Å, where Te had 1 Mg at 2.78 Å, 1 Cd at 2.82 Å and 2 Hg at 2.83 Å. At a charge of +1, it has 1 Mg at 2.05 Å, 1 Te at 2.13 Å, 1 Cd at 2.26 Å and 1 Hg at 2.29 Å, where Te had 1 Mg at 2.78 Å, 1 Cd at 2.82 Å and 2 Hg at 2.83 Å (of which 1 Hg is now 4.93 Å away), and lies 1.4 Å off the site, and one Te atom has moved 1.1 Å towards the defect's site.", "These energies put the crystal 11 meV per atom above its competing phases of other formulas, which is within the functional's error, so it is taken as level with them, which narrows the chemical potentials' range or fixes them.", "The level (+1/−1) lies so near the valence-band top that the charge +1 may not be stable. Only the nearest neighbours are listed, so longer bonds may be left out."]}, "run_times": {"this_property": ["Our DFT code, r²SCAN single point, 2 runs (8 atoms): 9 s (32 k-points) and 15 s (147 k-points) on 4 vCPUs (AMD EPYC).", "Our DFT code, r²SCAN single point with band energies, 3 runs (8 atoms, 75 k-points): from 11 s (bands at 3 k-points) to 27 s (bands at 61 k-points) on 4 vCPUs (AMD EPYC), summing to 50 s.", "Our DFT code, HSE06 single point (8 atoms, 75 k-points): 44 s on 16 vCPUs (AMD EPYC).", "Our DFT code, r²SCAN DFPT Γ-point phonons, permittivity and Born charges with their ground state (8 atoms, 147 k-points, further k-points of its own for the field's response): 89 s on 16 vCPUs (AMD EPYC).", "pydefect, finite-size charge corrections, 9 runs: 2 to 5 s each on 4 vCPUs (Intel Xeon), summing to 26 s.", "Its runs, timed or not, include those on the perfect crystal, and any on an element, but not those behind its hull of competing phases."]}}